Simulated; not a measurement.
{"formula": "Cu2MgSnSe4", "space_group": "Pmn2_1", "property": "band gap under pressure", "method": {"name": "r²SCAN, from cells of slightly less and more volume with the shape and atoms relaxed, at 0 K", "program": "dft", "known_error": "In our tests of r²SCAN on nine mostly stiff crystals without moments, the gap's dE/d ln V was on average 1.0 eV from the measured one and its dE/dP 7 meV per GPa, though a soft crystal's error per GPa can be many times that."}, "notes": ["The slopes leave out spin–orbit coupling, which can change them.", "The remaining notes are on the crystal's structure and ground state.", "r²SCAN puts Cu's and Ag's filled d levels too high, so such a compound's gap is typically 0.6 to 1.1 eV too narrow, and can close."], "structure": {"cell": {"a": 8.169, "b": 7.024, "c": 6.703}, "sites": [["Cu", "4b", 0.2501, 0.1702, 0], ["Mg", "2a", 0, 0.3342, 0.4959], ["Sn", "2a", 0, 0.6694, 0.9969], ["Se", "2a", 0, 0.3198, 0.8822], ["Se", "2a", 0, 0.6851, 0.3819], ["Se", "4b", 0.2504, 0.1495, 0.3599]], "relaxed_in": "r²SCAN", "starting_structure": "a calculated one from the Open Quantum Materials Database"}, "values": {"gap_slope_with_pressure_meV_per_GPa": 44.4, "gap_slope_with_log_volume_eV": -2.6, "least_direct_gap_slope_with_log_volume_eV": -2.6, "hydrostatic_bulk_modulus_GPa": 58.6}, "ground_state": {"method": "r²SCAN", "program": "dft", "energy_above_hull_meV_per_atom": 25, "band_gap_eV": 0.29, "band_gap_with_spin_orbit_eV": 0.27, "magnetic_order": "none"}, "notes_on_the_results": {"notes": ["With 1% less and more volume (steps of 0.01 in ln V), and the shape and atoms relaxed, the pressure changes by +0.60 and −0.57 GPa, which is a bulk modulus of 58.6 GPa. Each 1% of volume changes a by 0.35%, b by 0.35% and c by 0.30%.", "The r²SCAN gap changes by +26 meV when squeezed and by −26 meV when stretched, so dE/d ln V is −2.60 eV and dE/dP is 44.4 meV per GPa.", "The gap stays direct, so the least direct gap has nearly the same slope."]}, "run_times": {"this_property": ["r²SCAN relaxation in a fixed cell, 6 runs (16 atoms, 96 k-points): from 10 s (1 step) to 56 s (4 steps) on 16 vCPUs, summing to 3.4 min.", "r²SCAN single point with band energies, 3 runs (16 atoms, 72 k-points, bands at 93 k-points): 19 to 37 s each on 16 vCPUs, summing to 76 s.", "Together these used 74 vCPU-minutes."]}}